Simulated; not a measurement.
{"series": "Capture at the (-1/-2) level of O_i in β-Ga₂O₃, alone and with a neighbouring defect", "what_changes": "the neighbour", "about": "These values are gathered from the members' own records, and the series may have further members that aren't given here. A pair of members is compared in the methods that have both. The methods disagree on it if two put it in opposite orders, each by more than any stated margin, and it's otherwise too close to tell if one is within that margin. Signs are counted likewise. A percentage is null where the mean size is within the margin. Agreement between methods doesn't show that they're right.", "quantities": [{"quantity": "the level above the valence band, in eV", "methods_and_checks": ["DFT, in supercells of 120 to 224 sites, with the screened hybrid HSE06, r²SCAN with 1/ε∞ of exact exchange (DD-r²SCAN), the middle-range hybrid HISS and plain r²SCAN. Each has its own band edges and its own curves, along the line between the two charges' minima. A small v is a vacancy. HSE06's levels passed their lab check, missing 55 measured ones, mostly in Si, Ge and GaN, by 0.13 eV on average (10% of the gap), while HISS's and r²SCAN's failed it. HSE06's differences within a host missed by 0.14 eV, nearly their own mean size, its only three in oxides were about 0.4 eV too shallow, and no gate oxide or silicon nitride was checked."], "members": [{"member": "O_i", "note": "-1 is never the stable charge. Its own record has further notes.", "HSE06": 3.08, "r²SCAN": 2.27}, {"member": "O_i–O_i", "note": "-1 is never the stable charge.", "HSE06": 2.55, "DD-r²SCAN": 3.26, "HISS": 3.17, "r²SCAN": 1.68}, {"member": "Al_Ga–O_i", "note": "It lies on site 2 of Ga's 2 kinds (6 O at a mean 2.00 Å in the crystal). -1 is never the stable charge. Its own record has further notes.", "HSE06": 2.93, "DD-r²SCAN": 3.72, "HISS": 3.57, "r²SCAN": 2.14}, {"member": "In_Ga–O_i", "note": "It lies on site 2 of Ga's 2 kinds (6 O at a mean 2.00 Å in the crystal). -1 is never the stable charge.", "HSE06": 2.97, "DD-r²SCAN": 3.79, "HISS": 3.65, "r²SCAN": 2.17}], "agreement": {"margin": 0.03, "all methods": {"on_each_member's_sign": {"agree": 4, "disagree": 0}, "on_each_pair's_order": {"agree": 5, "disagree": 0, "too_close_to_tell": 1}}, "r²SCAN against HSE06": {"on_each_member's_sign": {"agree": 4, "disagree": 0}, "on_each_pair's_order": {"agree": 5, "disagree": 0, "too_close_to_tell": 1}, "mean_difference": -0.818, "mean_absolute_difference_as_percent_of_the_mean_size": 28.4, "mean_absolute_difference_in_changes_between_members_as_percent_of_their_mean_size": 15.3}, "DD-r²SCAN against HSE06": {"on_each_member's_sign": {"agree": 3, "disagree": 0}, "on_each_pair's_order": {"agree": 3, "disagree": 0}, "mean_difference": 0.773, "mean_absolute_difference_as_percent_of_the_mean_size": 27.5, "mean_absolute_difference_in_changes_between_members_as_percent_of_their_mean_size": 26.2}, "HISS against HSE06": {"on_each_member's_sign": {"agree": 3, "disagree": 0}, "on_each_pair's_order": {"agree": 3, "disagree": 0}, "mean_difference": 0.647, "mean_absolute_difference_as_percent_of_the_mean_size": 23.0, "mean_absolute_difference_in_changes_between_members_as_percent_of_their_mean_size": 14.3}}}, {"quantity": "the mean of the two charges' relaxation energies, in eV", "methods_and_checks": ["DFT, in supercells of 120 to 224 sites, with the screened hybrid HSE06, r²SCAN with 1/ε∞ of exact exchange (DD-r²SCAN), the middle-range hybrid HISS and plain r²SCAN. Each has its own band edges and its own curves, along the line between the two charges' minima. A small v is a vacancy. These missed their lab check: 20 in HSE06, mostly in GaN, were too large by 0.17 eV on average (53% of their mean), as an offset and not a factor, though changes within a host were good to 28%."], "members": [{"member": "O_i", "note": "-1 is never the stable charge. Its own record has further notes.", "HSE06": 2.06, "r²SCAN": 1.75}, {"member": "O_i–O_i", "note": "-1 is never the stable charge. r²SCAN's rests on an extended curve.", "HSE06": 1.78, "DD-r²SCAN": 1.95, "HISS": 2.02, "r²SCAN": 1.54}, {"member": "Al_Ga–O_i", "note": "It lies on site 2 of Ga's 2 kinds (6 O at a mean 2.00 Å in the crystal). -1 is never the stable charge. Its own record has further notes.", "HSE06": 2.17, "DD-r²SCAN": 2.36, "HISS": 2.42, "r²SCAN": 1.84}, {"member": "In_Ga–O_i", "note": "It lies on site 2 of Ga's 2 kinds (6 O at a mean 2.00 Å in the crystal). -1 is never the stable charge.", "HSE06": 1.83, "DD-r²SCAN": 1.99, "HISS": 2.06, "r²SCAN": 1.56}], "agreement": {"margin": 0.03, "all methods": {"on_each_member's_sign": {"agree": 4, "disagree": 0}, "on_each_pair's_order": {"agree": 5, "disagree": 0, "too_close_to_tell": 1}}, "r²SCAN against HSE06": {"on_each_member's_sign": {"agree": 4, "disagree": 0}, "on_each_pair's_order": {"agree": 5, "disagree": 0, "too_close_to_tell": 1}, "mean_difference": -0.287, "mean_absolute_difference_as_percent_of_the_mean_size": 14.7, "mean_absolute_difference_in_changes_between_members_as_percent_of_their_mean_size": 22.1}, "DD-r²SCAN against HSE06": {"on_each_member's_sign": {"agree": 3, "disagree": 0}, "on_each_pair's_order": {"agree": 3, "disagree": 0}, "mean_difference": 0.173, "mean_absolute_difference_as_percent_of_the_mean_size": 9.0, "mean_absolute_difference_in_changes_between_members_as_percent_of_their_mean_size": 7.7}, "HISS against HSE06": {"on_each_member's_sign": {"agree": 3, "disagree": 0}, "on_each_pair's_order": {"agree": 3, "disagree": 0}, "mean_difference": 0.24, "mean_absolute_difference_as_percent_of_the_mean_size": 12.5, "mean_absolute_difference_in_changes_between_members_as_percent_of_their_mean_size": 5.1}}}, {"quantity": "the classical barrier to capturing an electron, in eV, where the level is in the gap and the curves give one under 2.5", "methods_and_checks": ["DFT, in supercells of 120 to 224 sites, with the screened hybrid HSE06, r²SCAN with 1/ε∞ of exact exchange (DD-r²SCAN), the middle-range hybrid HISS and plain r²SCAN. Each has its own band edges and its own curves, along the line between the two charges' minima. A small v is a vacancy. These missed their lab check: half of 16 in HSE06 were 0.12 to 2.3 eV where the measured activation energy is under 0.09, so a high one doesn't show that the real capture is slow."], "members": [{"member": "O_i", "note": "-1 is never the stable charge. Its own record has further notes."}, {"member": "O_i–O_i", "note": "-1 is never the stable charge.", "HSE06": 0.02, "DD-r²SCAN": 0.0, "HISS": 0.0, "r²SCAN": 0.04}, {"member": "Al_Ga–O_i", "note": "It lies on site 2 of Ga's 2 kinds (6 O at a mean 2.00 Å in the crystal). -1 is never the stable charge. Its own record has further notes.", "HSE06": 0.19, "DD-r²SCAN": 0.09, "HISS": 0.1, "r²SCAN": 0.26}, {"member": "In_Ga–O_i", "note": "It lies on site 2 of Ga's 2 kinds (6 O at a mean 2.00 Å in the crystal). -1 is never the stable charge.", "HSE06": 0.07, "DD-r²SCAN": 0.02, "HISS": 0.03}]}, {"quantity": "the classical barrier to capturing a hole, in eV, where the level is in the gap and the curves give one under 2.5", "methods_and_checks": ["DFT, in supercells of 120 to 224 sites, with the screened hybrid HSE06, r²SCAN with 1/ε∞ of exact exchange (DD-r²SCAN), the middle-range hybrid HISS and plain r²SCAN. Each has its own band edges and its own curves, along the line between the two charges' minima. A small v is a vacancy. These missed their lab check: half of 16 in HSE06 were 0.12 to 2.3 eV where the measured activation energy is under 0.09, so a high one doesn't show that the real capture is slow."], "members": [{"member": "O_i", "note": "-1 is never the stable charge. Its own record has further notes. HSE06's is 0.2 to 0.5, by where the extension begins. r²SCAN's rests on an extended curve. In HSE06 the range of the hole's barrier includes an extension from a point at which two orbitals seem to mix, which tends to be too high.", "r²SCAN": 0.08}, {"member": "O_i–O_i", "note": "-1 is never the stable charge. HSE06's, DD-r²SCAN's, HISS's and r²SCAN's rest on an extended curve.", "r²SCAN": 0.05}, {"member": "Al_Ga–O_i", "note": "It lies on site 2 of Ga's 2 kinds (6 O at a mean 2.00 Å in the crystal). -1 is never the stable charge. Its own record has further notes. HSE06's is not found, as the level stops moving."}, {"member": "In_Ga–O_i", "note": "It lies on site 2 of Ga's 2 kinds (6 O at a mean 2.00 Å in the crystal). -1 is never the stable charge. HSE06's, DD-r²SCAN's and HISS's rest on an extended curve."}]}]}